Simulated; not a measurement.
{"material": "amorphous Al₅₈Hf₃₇Ti₅ oxide", "family": "amorphous high-κ oxides", "design": {"base": "Al", "second": "Hf", "second_percent": 37, "third": "Ti", "third_percent": 5, "fourth": null, "fourth_percent": 0, "nitrogen": 0}, "nominal_atomic_percent": {"Al": 21.4, "Hf": 13.65, "O": 63.1, "Ti": 1.85}, "method": "One cell of this glass, which learned potentials quenched from the melt and DFT then relaxed. One cell's values scatter about the glass's. Springs kept the hot anions from pairing. So fast a quench leaves more disorder than a real glass has, and the composition may really crystallise or unmix. VASP then calculated the cells in r²SCAN+rVV10 at one k-point, without spin. A cell counts as relaxed if no force is over 0.15 eV/Å. A learned potential proposes how the ions follow a strain or a field, and directions in which it slides are pinned. That can leave one cell's modulus a fifth too high. The moduli are Voigt's averages, an upper bound. Neighbours are counted within 1.32 times the cation's usual distance to its three nearest anions, and their means are over the cations. The mean bond length averages each kind of bond's median. The formation energy is from the elements' crystals and molecules, whose runs had their own cutoff and k-meshes, with no correction. The electrons' responses are plain r²SCAN's. The spectrum is of independent electrons on a finer mesh, with the empty bands raised by HSE06's shift. Tauc's line is fitted where α is 30,000 to 200,000 per cm, and no gap is given where it ends well below the cells' lowest transitions. The index is at 633 nm, from ε∞ in a finite field, with that spectrum's dispersion.", "check_against_measurements": {"summary": "Against measurements on dense films and bulk glasses of oxides and oxynitrides, this method's mean error, and its root-mean-square error in a change, were: density 1% low and 5% (45 cases); Young's modulus 18% low and 21% (29 cases); index 1% high and 3% (34 cases); dielectric constant κ 3% low and 37% (76 cases); Tauc gap 13% low and 23% (31 cases, and 1 with no value). Over amorphous materials of all sorts, they were 1% high and 2% for 50 bond lengths, and 1% high and 13% for 53 coordination numbers. No formation energy or thermal conductivity was compared.", "properties": {"density": {"bar": "met", "least_change_taken_as_resolved": "12%"}, "Young's modulus": {"bar": "missed, with an error in a change of 21% (23% among films), against a bar of 11% and 64% for predicting no change", "least_change_taken_as_resolved": "26%"}, "refractive index": {"bar": "missed, with an error in a change of 4.1% among films, against a bar of 3.5% and 19% for predicting no change", "least_change_taken_as_resolved": "7%"}, "dielectric constant κ": {"bar": "missed, with an error in a change of 37% (45% among films), against a bar of 15% and 90% for predicting no change", "least_change_taken_as_resolved": "57%"}, "Tauc gap": {"bar": "missed, with an error in a change of 23%, against a bar of 9% and 39% for predicting no change", "least_change_taken_as_resolved": "26%"}, "mean bond length": {"bar": "missed, with an error in a change of 2.7% among films, against a bar of 2% and 22% for predicting no change", "least_change_taken_as_resolved": "4%"}, "mean coordination number": {"bar": "missed, with an error in a change of 13% (15% among films), against a bar of 10% and 69% for predicting no change", "least_change_taken_as_resolved": "17%"}}}, "atoms_in_the_cell": {"Al": 22, "Hf": 14, "O": 65, "Ti": 2}, "density_g_per_cm3": 5.826, "youngs_modulus_gpa": 156.82, "mean_coordination": 5.395, "mean_bond_length_angstrom": 1.956, "formation_energy_ev_per_atom": -3.415, "static_dielectric_constant": 12.166, "refractive_index": 1.869, "tauc_gap_ev": 4.698, "bulk_modulus_gpa": 125.55, "shear_modulus_gpa": 60.697, "electronic_dielectric_constant": 3.411, "hse06_gap_between_levels_at_gamma_ev": 4.7, "failures": [], "structure_from_the_learned_potential": {"cubic_cell_side_angstrom": 10.661, "positions_angstrom": {"Al": [[3.713, 8.396, 7.458], [7.963, 10.599, 5.649], [9.126, 2.831, 6.938], [7.158, 1.427, 2.961], [6.392, 2.567, 5.482], [1.084, 0.318, 9.979], [6.865, 0.216, 10.441], [3.458, 2.101, 4.885], [7.673, 5.042, 6.982], [3.112, 4.949, 1.215], [7.91, 7.733, 1.877], [6.21, 3.066, 8.576], [4.283, 9.971, 9.58], [9.255, 0.189, 8.4], [10.61, 4.668, 8.664], [6.738, 8.944, 7.933], [2.113, 6.093, 9.044], [1.143, 3.65, 5.783], [4.569, 7.1, 10.503], [5.425, 10.293, 5.01], [3.354, 5.758, 4.218], [1.749, 7.025, 5.881]], "Hf": [[10.486, 5.545, 0.953], [8.913, 4.249, 3.757], [0.909, 2.445, 1.931], [7.596, 5.935, 9.733], [4.118, 1.542, 1.798], [6.111, 7.403, 4.997], [1.954, 0.376, 7.083], [2.597, 9.476, 4.285], [6.047, 4.504, 1.677], [3.02, 2.946, 9.523], [5.368, 9.234, 2.224], [9.414, 10.287, 1.485], [2.036, 8.857, 1.241], [8.777, 2.496, 10.562]], "O": [[6.469, 7.592, 2.886], [4.579, 6.24, 5.282], [2.536, 6.891, 7.555], [2.445, 1.796, 0.637], [6.408, 4.85, 8.464], [7.489, 4.111, 0.346], [0.118, 7.396, 5.254], [7.261, 9.319, 1.192], [3.536, 10.192, 7.936], [8.916, 5.205, 8.258], [5.846, 2.556, 2.163], [7.189, 3.103, 7.001], [0.334, 9.645, 0.418], [8.651, 10.596, 10.076], [7.274, 5.092, 3.065], [2.354, 7.287, 4.106], [7.267, 7.613, 8.9], [3.302, 10.252, 2.395], [4.545, 2.646, 8.435], [4.146, 3.623, 0.589], [1.977, 5.136, 5.306], [10.089, 4.037, 10.216], [1.51, 4.353, 1.405], [6.021, 10.088, 9.075], [2.41, 8.823, 6.206], [2.613, 9.985, 10.299], [8.595, 0.303, 3.884], [5.725, 0.362, 3.253], [5.912, 6.166, 0.369], [4.268, 8.149, 9.179], [9.718, 3.45, 1.961], [4.59, 8.871, 4.147], [10.612, 1.476, 0.297], [6.409, 0.857, 5.849], [8.84, 4.27, 5.747], [1.904, 4.376, 8.74], [6.879, 1.946, 9.769], [9.277, 1.247, 6.094], [1.128, 7.049, 1.537], [0.987, 0.069, 5.197], [2.226, 2.296, 6.134], [4.835, 3.088, 5.037], [3.193, 6.01, 10.435], [1.084, 9.152, 3.014], [1.914, 1.49, 8.808], [4.048, 8.115, 1.177], [0.33, 10.432, 8.301], [4.019, 5.286, 2.646], [5.376, 8.546, 6.762], [0.16, 2.915, 4.368], [8.166, 9.913, 7.328], [7.581, 2.657, 4.147], [3.732, 0.365, 5.23], [7.359, 6.435, 6.05], [9.169, 2.008, 8.543], [0.456, 6.227, 9.592], [0.082, 3.644, 7.174], [0.052, 0.772, 2.687], [8.697, 6.605, 0.743], [7.982, 1.19, 1.413], [10.092, 5.814, 3.052], [9.354, 8.468, 2.602], [2.77, 2.238, 3.217], [5.105, 0.128, 0.543], [6.975, 9.286, 4.987]], "Ti": [[0.198, 7.483, 3.465], [10.296, 1.065, 4.48]]}}, "structure_relaxed_by_dft": {"cubic_cell_side_angstrom": 10.642, "positions_angstrom": {"Al": [[3.703, 8.391, 7.434], [7.96, 10.564, 5.626], [9.112, 2.824, 6.935], [7.138, 1.415, 2.958], [6.39, 2.551, 5.478], [1.083, 0.309, 9.947], [6.859, 0.213, 10.434], [3.46, 2.094, 4.886], [7.648, 5.026, 6.971], [3.103, 4.946, 1.22], [7.885, 7.719, 1.852], [6.193, 3.045, 8.563], [4.28, 9.965, 9.557], [9.24, 0.178, 8.385], [10.596, 4.653, 8.652], [6.722, 8.942, 7.908], [2.106, 6.093, 9.031], [1.143, 3.647, 5.777], [4.562, 7.091, 10.471], [5.409, 10.228, 5.059], [3.345, 5.756, 4.219], [1.741, 7.026, 5.876]], "Hf": [[10.468, 5.539, 0.948], [8.898, 4.237, 3.748], [0.913, 2.436, 1.916], [7.569, 5.918, 9.712], [4.117, 1.545, 1.804], [6.11, 7.375, 4.959], [1.958, 0.377, 7.064], [2.585, 9.464, 4.27], [6.026, 4.5, 1.681], [3.012, 2.938, 9.508], [5.35, 9.225, 2.227], [9.404, 10.266, 1.484], [2.04, 8.846, 1.232], [8.766, 2.496, 10.556]], "O": [[6.45, 7.565, 2.86], [4.551, 6.254, 5.3], [2.526, 6.883, 7.539], [2.448, 1.796, 0.633], [6.378, 4.83, 8.448], [7.482, 4.11, 0.357], [0.114, 7.406, 5.229], [7.231, 9.307, 1.18], [3.536, 10.183, 7.92], [8.891, 5.159, 8.255], [5.849, 2.552, 2.162], [7.18, 3.088, 6.995], [0.34, 9.627, 0.414], [8.64, 10.569, 10.06], [7.253, 5.088, 3.082], [2.344, 7.284, 4.094], [7.217, 7.592, 8.863], [3.293, 10.226, 2.386], [4.535, 2.598, 8.428], [4.139, 3.618, 0.597], [1.969, 5.132, 5.292], [10.094, 4.024, 10.21], [1.506, 4.348, 1.425], [6.017, 10.077, 9.06], [2.398, 8.817, 6.198], [2.618, 9.977, 10.276], [8.583, 0.293, 3.87], [5.701, 0.362, 3.263], [5.895, 6.153, 0.366], [4.27, 8.136, 9.145], [9.688, 3.422, 1.96], [4.58, 8.845, 4.141], [10.599, 1.468, 0.294], [6.407, 0.84, 5.841], [8.819, 4.262, 5.736], [1.904, 4.374, 8.721], [6.87, 1.943, 9.766], [9.257, 1.244, 6.078], [1.134, 7.034, 1.537], [0.996, 0.083, 5.175], [2.228, 2.3, 6.129], [4.837, 3.084, 5.03], [3.182, 6.006, 10.424], [1.071, 9.144, 2.996], [1.897, 1.496, 8.787], [4.048, 8.109, 1.16], [0.33, 10.401, 8.28], [4.019, 5.282, 2.649], [5.36, 8.606, 6.706], [0.166, 2.917, 4.361], [8.158, 9.884, 7.309], [7.574, 2.64, 4.142], [3.722, 0.359, 5.235], [7.344, 6.433, 6.06], [9.159, 1.995, 8.531], [0.45, 6.219, 9.578], [0.084, 3.637, 7.162], [0.05, 0.771, 2.682], [8.676, 6.592, 0.728], [7.97, 1.182, 1.413], [10.062, 5.803, 3.038], [9.328, 8.448, 2.574], [2.767, 2.22, 3.222], [5.096, 0.138, 0.546], [6.984, 9.247, 4.953]], "Ti": [[0.194, 7.476, 3.443], [10.28, 1.074, 4.465]]}}, "run_times": ["melt and quench on the learned potential PET-MAD-S 1.6 (with VASP's single points, to correct its pressure), 6 runs (100 to 103 atoms): 8,754 to 9,205 s each on 4 vCPUs (AMD EPYC).", "r²SCAN+rVV10 relaxation in VASP, 6 runs (100 to 103 atoms): 308 to 784 s each on 16 vCPUs (AMD EPYC).", "r²SCAN response to a field in VASP, 4 runs (103 atoms): 957 to 1,699 s each on 16 vCPUs (AMD EPYC, Intel Xeon).", "r²SCAN+rVV10 force constants in VASP, 4 runs (103 atoms): 577 to 1,059 s each on 16 vCPUs (AMD EPYC).", "r²SCAN+rVV10 elastic constants in VASP, 5 runs (100 to 103 atoms): 884 to 3,649 s each on 16 vCPUs (AMD EPYC, Intel Xeon).", "HSE06 levels in VASP, 4 runs (103 atoms): 166 to 227 s each on 16 vCPUs (AMD EPYC).", "r²SCAN optical spectrum in VASP, 4 runs (103 atoms): 490 to 786 s each on 16 vCPUs (AMD EPYC, Intel Xeon).", "r²SCAN+rVV10 elastic constants in VASP, with no result: 1,316 s on 16 vCPUs (AMD EPYC)."]}